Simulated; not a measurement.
{"formula": "Ba2CoO4", "space_group": "Pnma", "property": "phonon spectrum", "method": {"name": "harmonic phonons by finite displacements in r²SCAN+U", "program": "Our DFT code for the forces and phonopy 4.13 for the interpolation, with our own scripts for the force constants and sums", "known_error": "In our tests of r²SCAN, 11 of 136 crystals with a measured structure had an imaginary mode, and in 7 crystals whose lowest mode was at 20i to 73i cm⁻¹, VASP's lay within 9 cm⁻¹ of it."}, "notes": ["Its magnetic state has less symmetry than its space group, as has any distortion that comes with it, which can split modes, and where it makes two kinds of one named point, the softer is listed.", "The LO–TO splitting is from Born charges and ε∞ found by perturbation theory in our DFT code with PBEsol+U, on the crystal as relaxed in PBEsol+U, with a U of 3.32 eV on Co, so the longitudinal modes and the highest frequency are less sure than the rest.", "The zone's boundary is listed only where a wave doubles the cell.", "A negative frequency is an imaginary one.", "Wavevectors q are in the reciprocal axes of the conventional cell.", "The remaining notes are on the crystal's structure and ground state.", "In our tests on oxides, the gap in r²SCAN with a U missed measured ones by 0.5 eV on average, and was about as often too wide as too narrow.", "r²SCAN+U can choose the wrong magnetic order, or give one to a crystal that really has none."], "caution": "Some of these results are doubtful; see the notes after them.", "structure": {"cell": {"a": 7.633, "b": 5.878, "c": 10.494}, "sites": [["Ba", "4c", 0.0111, 0.25, 0.1905], ["Ba", "4c", 0.3514, 0.25, 0.9223], ["Co", "4c", 0.2761, 0.25, 0.5775], ["O", "4c", 0.0089, 0.25, 0.9162], ["O", "4c", 0.1912, 0.25, 0.4166], ["O", "8d", 0.1838, 0.0015, 0.6483]], "relaxed_in": "r²SCAN+U (U = 2.3 eV on Co)", "starting_structure": "a calculated one from the Materials Project"}, "values": {"has_imaginary_modes": null, "highest_frequency_cm-1": 727, "optical_frequencies_at_gamma_cm-1": [30, 45, 50, 53, 58, 60, 61, 63, 65, 70, 74, 85, 88, 88, 89, 91, 92, 98, 101, 108, 110, 111, 117, 119, 128, 130, 131, 135, 136, 139, 147, 148, 151, 154, 155, 156, 157, 162, 163, 172, 172, 184, 188, 190, 201, 250, 254, 261, 271, 278, 279, 288, 291, 292, 296, 304, 306, 309, 313, 316, 318, 334, 340, 357, 365, 605, 618, 622, 647, 649, 650, 652, 659, 671, 679, 681, 682, 717, 718, 719, 723], "frequencies_at_zone_boundary_cm-1": {"q = (0, 0, 1/2)": [14, 14, 35, 35, 52, 52, 59, 59, 62, 62, 71, 71, 75, 75, 90, 90, 90, 90, 95, 95, 96, 96, 105, 105, 109, 109, 119, 119, 131, 131, 138, 138, 148, 148, 150, 150, 150, 150, 158, 158, 165, 165, 174, 174, 191, 191, 210, 210, 252, 252, 268, 268, 275, 275, 292, 292, 302, 302, 310, 310, 312, 312, 321, 321, 332, 332, 364, 364, 611, 611, 648, 648, 651, 651, 663, 663, 673, 673, 686, 686, 719, 719, 721, 721], "q = (1/2, 0, 0)": [34, 34, 48, 48, 60, 60, 63, 63, 64, 64, 70, 70, 82, 82, 90, 90, 95, 95, 101, 101, 102, 102, 104, 104, 118, 118, 122, 122, 135, 135, 142, 142, 145, 145, 149, 149, 149, 149, 162, 162, 162, 162, 169, 169, 195, 195, 211, 211, 257, 257, 262, 262, 274, 274, 293, 293, 297, 297, 304, 304, 310, 310, 316, 316, 336, 336, 351, 351, 610, 610, 642, 642, 648, 648, 650, 650, 684, 684, 710, 710, 721, 721, 726, 726], "q = (0, 1/2, 1/2)": [38, 38, 43, 43, 63, 63, 71, 71, 72, 72, 76, 76, 77, 77, 89, 89, 92, 92, 94, 94, 107, 107, 115, 115, 118, 118, 126, 126, 130, 130, 143, 143, 148, 148, 154, 154, 163, 163, 165, 165, 180, 180, 191, 191, 191, 191, 200, 200, 257, 257, 259, 259, 276, 276, 280, 280, 289, 289, 306, 306, 309, 309, 336, 336, 349, 349, 356, 356, 612, 612, 616, 616, 666, 666, 673, 673, 678, 678, 707, 707, 708, 708, 713, 713], "q = (0, 1/2, 0)": [39, 40, 49, 49, 58, 58, 66, 66, 74, 74, 79, 80, 81, 81, 85, 86, 91, 91, 99, 99, 103, 103, 108, 108, 118, 119, 126, 126, 139, 139, 141, 141, 149, 149, 160, 160, 161, 161, 164, 164, 182, 183, 187, 187, 193, 194, 195, 195, 253, 253, 265, 265, 278, 278, 283, 283, 289, 289, 300, 300, 313, 313, 337, 337, 350, 350, 350, 351, 615, 615, 615, 615, 666, 666, 672, 672, 678, 678, 706, 707, 708, 708, 714, 714], "q = (1/2, 0, 1/2)": [45, 45, 50, 50, 55, 55, 59, 59, 69, 69, 72, 72, 88, 88, 88, 88, 102, 102, 103, 103, 105, 105, 106, 106, 112, 112, 125, 125, 129, 129, 133, 133, 146, 146, 150, 150, 152, 152, 162, 162, 163, 163, 170, 170, 196, 196, 203, 203, 259, 259, 261, 261, 280, 280, 288, 288, 297, 297, 309, 309, 309, 309, 318, 318, 337, 337, 344, 344, 615, 615, 640, 640, 648, 648, 650, 650, 687, 687, 707, 707, 720, 720, 724, 724], "q = (1/2, 1/2, 1/2)": [47, 47, 47, 47, 69, 69, 69, 69, 75, 75, 76, 76, 92, 92, 92, 92, 102, 102, 102, 102, 116, 116, 117, 117, 123, 123, 123, 123, 134, 134, 134, 134, 151, 151, 151, 151, 162, 162, 162, 162, 183, 183, 183, 183, 197, 197, 197, 197, 268, 268, 268, 268, 279, 279, 279, 279, 305, 305, 305, 305, 310, 310, 310, 310, 337, 337, 337, 337, 614, 614, 615, 615, 672, 672, 672, 672, 697, 697, 697, 697, 711, 711, 712, 712], "q = (1/2, 1/2, 0)": [52, 52, 52, 52, 70, 70, 71, 71, 76, 76, 76, 76, 92, 92, 92, 92, 105, 105, 106, 106, 111, 111, 111, 111, 125, 125, 125, 125, 134, 134, 134, 134, 154, 154, 154, 154, 158, 158, 158, 158, 183, 183, 184, 184, 196, 196, 196, 196, 268, 268, 269, 269, 288, 288, 288, 288, 295, 295, 295, 295, 312, 312, 312, 312, 335, 335, 336, 336, 615, 615, 615, 615, 672, 672, 672, 672, 697, 697, 697, 697, 711, 711, 712, 712]}, "dispersion_cm-1": {"(ζ, 0, 0)": {"ζ = 0": [0, 0, 0, 30, 45, 50, 53, 58, 60, 63, 63, 65, 70, 74, 85, 88, 88, 89, 91, 92, 98, 101, 109, 110, 112, 117, 119, 128, 130, 131, 135, 136, 139, 147, 148, 151, 154, 155, 156, 162, 163, 168, 172, 184, 184, 188, 201, 233, 250, 254, 261, 271, 278, 279, 288, 291, 292, 296, 306, 308, 309, 313, 316, 318, 340, 357, 357, 365, 605, 618, 622, 647, 649, 650, 652, 667, 671, 681, 682, 717, 718, 719, 723, 723], "ζ = 1/4*": [25, 26, 28, 53, 56, 56, 58, 61, 63, 64, 66, 69, 72, 73, 83, 87, 90, 93, 93, 96, 101, 101, 106, 112, 113, 123, 123, 127, 129, 134, 136, 137, 141, 143, 147, 149, 150, 156, 160, 162, 165, 165, 168, 175, 190, 194, 203, 226, 251, 255, 266, 270, 271, 274, 288, 293, 296, 297, 306, 307, 308, 311, 312, 322, 341, 344, 353, 359, 606, 614, 630, 647, 649, 649, 651, 656, 680, 682, 695, 716, 720, 720, 723, 726], "ζ = 1/2": [34, 34, 48, 48, 60, 60, 63, 63, 64, 64, 70, 70, 82, 82, 90, 90, 95, 95, 101, 101, 102, 102, 104, 104, 118, 118, 122, 122, 135, 135, 142, 142, 145, 145, 149, 149, 149, 149, 162, 162, 162, 162, 169, 169, 195, 195, 211, 211, 257, 257, 262, 262, 274, 274, 293, 293, 297, 297, 304, 304, 310, 310, 316, 316, 336, 336, 351, 351, 610, 610, 642, 642, 648, 648, 650, 650, 684, 684, 710, 710, 721, 721, 726, 726]}, "(0, ζ, 0)": {"ζ = 0": [0, 0, 0, 30, 45, 50, 53, 58, 60, 61, 63, 65, 71, 74, 85, 88, 88, 91, 92, 98, 101, 105, 108, 111, 117, 119, 128, 130, 131, 131, 135, 136, 139, 147, 148, 154, 155, 156, 157, 162, 163, 172, 172, 184, 188, 190, 201, 201, 250, 254, 261, 271, 278, 279, 288, 291, 292, 304, 306, 309, 309, 313, 316, 318, 334, 340, 357, 365, 605, 618, 622, 647, 650, 652, 659, 671, 679, 681, 682, 693, 717, 718, 719, 723], "ζ = 1/12*": [-4, 12, 21, 34, 48, 52, 53, 54, 58, 65, 65, 69, 72, 77, 84, 86, 88, 89, 92, 99, 100, 107, 108, 110, 118, 118, 130, 131, 133, 135, 136, 136, 140, 147, 148, 148, 155, 156, 157, 162, 167, 171, 173, 184, 188, 189, 200, 201, 251, 253, 263, 270, 277, 278, 289, 291, 293, 304, 307, 308, 310, 312, 317, 318, 334, 341, 357, 364, 605, 618, 622, 643, 651, 653, 661, 671, 681, 681, 682, 694, 716, 718, 719, 722], "ζ = 1/4*": [16, 34, 46, 47, 49, 54, 56, 60, 66, 73, 74, 79, 79, 82, 83, 86, 90, 91, 92, 99, 103, 104, 109, 111, 114, 120, 124, 130, 134, 142, 144, 147, 147, 150, 152, 152, 153, 158, 161, 161, 167, 172, 180, 183, 184, 189, 198, 200, 249, 259, 264, 271, 271, 278, 287, 288, 292, 303, 303, 304, 308, 313, 324, 327, 339, 345, 356, 360, 607, 616, 619, 630, 659, 663, 663, 669, 679, 682, 693, 700, 712, 716, 716, 718], "ζ = 1/2": [39, 40, 49, 49, 58, 58, 66, 66, 74, 74, 79, 80, 81, 81, 85, 86, 91, 91, 99, 99, 103, 103, 108, 108, 118, 119, 126, 126, 139, 139, 141, 141, 149, 149, 160, 160, 161, 161, 164, 164, 182, 183, 187, 187, 193, 194, 195, 195, 253, 253, 265, 265, 278, 278, 283, 283, 289, 289, 300, 300, 313, 313, 337, 337, 350, 350, 350, 351, 615, 615, 615, 615, 666, 666, 672, 672, 678, 678, 706, 707, 708, 708, 714, 714]}, "(0, 0, ζ)": {"ζ = 0": [0, 0, 0, 30, 45, 52, 53, 58, 60, 61, 63, 65, 70, 74, 85, 88, 88, 89, 91, 98, 100, 101, 108, 110, 111, 117, 119, 128, 130, 131, 135, 136, 142, 148, 151, 154, 155, 156, 157, 162, 163, 172, 172, 177, 184, 190, 201, 219, 250, 254, 261, 271, 278, 279, 289, 292, 296, 304, 306, 309, 309, 313, 318, 321, 334, 342, 357, 365, 605, 618, 647, 649, 650, 652, 659, 659, 671, 679, 681, 685, 718, 719, 719, 723], "ζ = 5/24*": [-10, 16, 27, 27, 48, 56, 57, 58, 58, 62, 63, 67, 72, 75, 84, 88, 88, 91, 91, 97, 101, 103, 105, 110, 110, 113, 117, 128, 129, 131, 134, 138, 144, 147, 149, 153, 156, 157, 158, 159, 160, 171, 174, 175, 186, 191, 202, 217, 250, 253, 262, 272, 276, 278, 289, 295, 296, 306, 307, 307, 311, 313, 318, 324, 333, 338, 359, 365, 606, 617, 647, 648, 650, 652, 660, 660, 671, 677, 683, 685, 718, 719, 720, 723], "ζ = 1/4": [-10, 19, 26, 31, 47, 58, 58, 58, 59, 62, 63, 67, 73, 75, 85, 88, 89, 90, 92, 97, 102, 103, 103, 109, 111, 111, 116, 127, 129, 131, 134, 138, 144, 147, 149, 153, 155, 157, 158, 159, 160, 170, 174, 176, 187, 191, 202, 218, 251, 253, 263, 272, 275, 277, 290, 295, 297, 306, 307, 307, 312, 312, 318, 326, 333, 336, 361, 365, 606, 616, 647, 648, 650, 652, 660, 665, 671, 676, 683, 687, 718, 719, 721, 722], "ζ = 1/2": [14, 14, 35, 35, 52, 52, 59, 59, 62, 62, 71, 71, 75, 75, 90, 90, 90, 90, 95, 95, 96, 96, 105, 105, 109, 109, 119, 119, 131, 131, 138, 138, 148, 148, 150, 150, 150, 150, 158, 158, 165, 165, 174, 174, 191, 191, 210, 210, 252, 252, 268, 268, 275, 275, 292, 292, 302, 302, 310, 310, 312, 312, 321, 321, 332, 332, 364, 364, 611, 611, 648, 648, 651, 651, 663, 663, 673, 673, 686, 686, 719, 719, 721, 721]}}, "density_of_states": {"bin_width_cm-1": 40, "percent_of_modes": [2, 13, 16, 15, 10, 1, 7, 11, 6, 0, 0, 0, 0, 0, 0, 4, 6, 8, 1], "percent_imaginary": "<0.1"}, "mean_frequency_cm-1": null, "zero_point_energy_meV_per_atom": null, "vibrational_entropy_J_per_K_mol_atoms": null, "isochoric_heat_capacity_J_per_K_mol_atoms": null}, "ground_state": {"method": "r²SCAN+U", "program": "our DFT code", "energy_above_hull_meV_per_atom": 0, "magnetic_order": "antiferromagnetic"}, "notes_on_the_results": {"notes": ["The force constants are from frozen waves at 8 distinct wavevectors, on a superlattice that is at least 11 Å across. One more wave was calculated, where the interpolation was imaginary.", "It isn't settled whether any mode is imaginary. The lowest calculated mode is 10i cm⁻¹ at q = (0, 0, 1/4). That mode's stiffness is within the calculation's noise of zero. It has 64% of its kinetic energy on Ba, 23% on O and 13% on Co, and moves the atoms mostly along b. O moves furthest.", "The optical frequencies at Γ are without the shift of the longitudinal modes, which takes none above the highest.", "The sums over the modes don't count as values, since they need every mode to be real, which is in doubt. With every imaginary mode taken as a real one of the same size, the sums over the zone give a mean frequency of 267 cm⁻¹, a zero-point energy of 49.6 meV per atom, and at 298 K an entropy of 29.0 and a heat capacity of 20.9 J/(K·mol of atoms). The lowest gap in the spectrum runs from 233 to 249 cm⁻¹.", "The forces are those of its calculated antiferromagnetic order at 0 K.", "The dispersion's lines are in the reciprocal axes of the conventional cell, and run from Γ up to the wave that doubles the primitive cell. A point with * is interpolated, which is least sure for the lowest branches, and can make a real mode imaginary. At ζ = 0 the longitudinal modes have their shift for that direction. The moments make some equivalent directions unlike. Each line is only one of those, and its indices don't say which. Here the interpolation may well make the lowest modes too soft."]}, "run_times": {"this_property": ["Our DFT code, r²SCAN+U single point, 191 runs (spin-polarised): from 55 s (56 atoms, 32 k-points) to 9.0 min (112 atoms, 16 k-points) on 16 vCPUs, summing to 8.7 h.", "Our DFT code, r²SCAN+U single point, 21 runs (224 atoms, 12 k-points, spin-polarised): 6.0 to 9.2 min each on 32 vCPUs (AMD EPYC), summing to 2.4 h.", "Our DFT code, PBEsol+U single point, 2 runs (56 atoms, spin-polarised): 12 s (12 k-points) and 44 s (54 k-points) on 16 vCPUs (AMD EPYC).", "Our DFT code, PBEsol+U relaxation (56 atoms, 12 k-points, spin-polarised, 6 steps): 24 s on 16 vCPUs (AMD EPYC).", "Our DFT code, PBEsol+U single point with band energies, 3 runs (56 atoms, 54 k-points, spin-polarised): from 44 s (bands at 13 k-points) to 2.2 min (bands at 61 k-points) on 16 vCPUs (AMD EPYC), summing to 4.2 min.", "Our DFT code, PBEsol+U DFPT permittivity and Born charges with their ground state (56 atoms, 24 k-points, 96-point k-mesh for the field's response in a reduced basis, spin-polarised): 25 min on 32 vCPUs (AMD EPYC).", "phonopy, phonon spectrum and thermal properties from given force constants (28 atoms): 9 s on 4 vCPUs (AMD EPYC).", "phonopy, phonon density of states from given force constants (28 atoms): 4 s on 4 vCPUs (AMD EPYC).", "phonopy, phonon dispersion from given force constants (28 atoms): 2 s on 4 vCPUs (AMD EPYC).", "Together these used 230 vCPU-hours."]}}